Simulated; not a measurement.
{"formula": "CsLuSe2", "space_group": "P6_3/mmc", "property": "relaxed structure and formation energy", "method": {"name": "r²SCAN+rVV10", "program": "dft"}, "notes": ["A learned potential took the relaxation's first steps, and DFT finished it. No distortion of lower symmetry was looked for, except any that an order of spins or orbitals brings, so the crystal may be unstable against one.", "The hull is built from a list of measured and predicted phases of these elements, in the same method. Most of those were relaxed by a learned potential and then loosely by DFT, which in a few left the potential's cell as it was.", "The formation energy is relative to bcc Cs, hcp Lu (ferromagnetic in r²SCAN+rVV10, unlike the real metal; the moments lower that metal by about 25 meV per Lu atom) and trigonal Se.", "The gap in r²SCAN+rVV10 is typically 20 to 30% too narrow, by our tests."], "caution": "Some of these results are doubtful; see the notes after them.", "structure": {"cell": {"a": 4.127, "c": 16.556}, "sites": [["Cs", "2c", "1/3", "2/3", 0.25], ["Lu", "2a", 0, 0, 0], ["Se", "4f", "1/3", "2/3", 0.5921]], "relaxed_in": "r²SCAN+rVV10", "before_relaxation": {"source": "a calculated one, made by putting other elements into a structure from the Materials Project or the Crystallography Open Database and relaxing it with the learned potential PET-OMat", "space_group": "P6_3/mmc", "cell": {"a": 4.186, "c": 16.722}, "sites": [["Cs", "2c", "1/3", "2/3", 0.25], ["Lu", "2a", 0, 0, 0], ["Se", "4f", "1/3", "2/3", 0.5912]]}}, "values": {"formation_energy_eV_per_atom": -1.973, "energy_above_hull_meV_per_atom": 0, "cohesive_energy_eV_per_atom": 4.67, "band_gap_eV": 2.14, "gap_is_direct": false, "least_direct_gap_eV": 2.88, "density_g_per_cm3": 6.34, "volume_Å3_per_atom": 30.52, "magnetic_order": "none", "dimensions_of_bonding": 3, "is_polar": false, "nearest_neighbours_Å": {"Lu–Se": 2.83, "Cs–Se": 3.54}, "neighbours": {"Cs": "6 Se at 3.54 Å [distorted CsSe₆ trigonal prism]", "Lu": "6 Se at 2.83 Å [LuSe₆ octahedron, angles 86 to 94°]", "Se": "3 Lu at 2.83 Å and 3 Cs at 3.54 Å"}, "lowest_mixture_of_other_formulas": [{"formula": "Cs3Lu7Se12", "space_group": "Pnnm", "share_of_atoms": 0.688, "formation_energy_eV_per_atom": -2.052, "structure_is_by_analogy": true}, {"formula": "Cs5LuSe4", "space_group": "P2_1/c", "share_of_atoms": 0.312, "formation_energy_eV_per_atom": -1.561, "structure_is_by_analogy": true}], "energy_above_that_mixture_meV_per_atom": -75}, "notes_on_the_results": {"notes": ["Through its 6 Se, Lu shares edges with 6 Lu. That count leaves out Cs.", "Another structure of this formula, one built by analogy with a form of RbLuSe₂, in space group R-3m, lies 3 meV per atom above the crystal, which counts as a tie, and has nearly the same volume.", "The relaxed crystal is itself among the listed phases, one built by analogy with a form of CsLuS₂.", "No moments survive from a start with parallel spins.", "The band gap is indirect, from Γ to M. The least direct gap lies at Γ."], "on_the_method": {"known_error": "On compounds with a large volume per atom in our tests, it missed measured formation enthalpies by 0.06 eV per atom and volumes by 1.7% on average. Its competing phases and elements may have used any of our builds. Put on one zero, their energies agreed within 0.13 meV per atom in nine of ten, but about one magnetic run in fifty ended in another state."}}, "run_times": {"relaxation_and_ground_state": ["r²SCAN+rVV10 single point, 2 runs (8 atoms): 12 s (243 k-points) and 20 s (72 k-points, spin-polarised) on 4 vCPUs (Intel Xeon).", "r²SCAN+rVV10 relaxation (8 atoms, 72 k-points, 5 steps): 20 s on 4 vCPUs (Intel Xeon).", "r²SCAN+rVV10 single point with band energies, 2 runs (8 atoms, 72 k-points): 11 s (bands at 8 k-points) and 20 s (bands at 47 k-points) on 4 vCPUs (Intel Xeon).", "Together these used 5.5 vCPU-minutes."]}}